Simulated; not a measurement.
{"material": "A free film of polar orthorhombic (Pca2₁) ZrO2 with (100) faces, 2 layers of cations thick, at its crystal's own lattice, with 2 × (O replaced by 2 F) on each face of the cell", "series": ["A free film of polar orthorhombic (Pca2₁) ZrO2 with (100) faces, 2 layers of cations thick, at its crystal's own lattice, with both faces ended alike. What changes is the ending.", "A free film of polar orthorhombic (Pca2₁) ZrO2 with (100) faces, at its crystal's own lattice, with 2 × (O replaced by 2 F) on each face of the cell. What changes is the thickness.", "A free film of a compound in the phase polar orthorhombic (Pca2₁) with (100) faces, 2 layers of cations thick, at its crystal's own lattice, with 2 × (O replaced by 2 F) on each face of the cell. What changes is the compound.", "A free film of ZrO2 with faces that come from the fluorite cube's {100}, 2 layers of cations thick, at its crystal's own lattice, with 2 × (O replaced by 2 F) on each face of the cell. What changes is the phase and its face."], "method": "Plane-wave PAW DFT in VASP 6.6.1, with static nuclei and a 600 eV cutoff, on a neutral periodic film of Zr4F8O4 with 14 Å of vacuum and a dipole correction. It was cut from the crystal's r²SCAN+rVV10 structure (indexed on a cell of 5.273, 5.062 and 5.085 Å at 90.0°, 90.0° and 90.0°), with a face of 5.062 × 5.085 Å at 90.0°. Energies are on a 2×2 k-mesh that is shifted off Γ. Levels are on a 2×2 one with Γ, which can miss a band's edge, and so are HSE06's energies, as differences from r²SCAN+rVV10's. One-shot HSE06 is HSE06's energy and levels on r²SCAN+rVV10's orbitals, without self-consistency. There is no vibrational energy, substrate or electrode. The learned potential PET-MAD, with an electrostatic term of ours, relaxed 519 arrangements of a face on 1 cut of the crystal, with the inside held, and then 12 whole films. It also relaxed 1 start made from the forms that like films take at another thickness or strain, in a smaller cell or in a like compound. With steps from PET-MAD, r²SCAN+rVV10 relaxed 2 structures, and this is the lowest that keeps the phase. The others ended -0.70 eV from it. No larger cell was searched, and no other phase unless this film or a like one fell into it. Every atom was free, with no symmetry. The other functionals' values are single points on that structure and on its crystal's. By our own marks, a film keeps its phase if at most a twentieth of its middle layers' bonds break, as few are new, and as vectors they lie within 0.35 Å of the crystal's on average. A bond that moves by over 1.2 Å counts as broken.", "known_errors": ["We have no measured energy for this sort of ending.", "The crystals' ionisation energies in HSE06, one-shot or self-consistent, against 9 from photoemission on oxides and GaN: 7% off on average (our mark is 10%), and 3 are too large in size; the changes between them are 71% off (mark 50%), and 24 of 27 go the right way. This missed our marks.", "A search with twice the effort, from another seed, found a lower form, by over 0.02 J/m², in 3 of 34 films with an ending or moved ions that keep their phase. The largest gain was 0.09 J/m², or 8% of their mean surface energy.", "The records give the forms so found, but a film with no such start may have missed as much.", "In PBEsol, Quantum ESPRESSO's energies for each area differ from VASP's by 1.1% on average, in 82 of our bare films.", "On average over the 319 of our bare ZrO2 films that had both, one-shot HSE06 differs from self-consistent HSE06 by 0.2% in the energy for each area, +0.05 eV (+0.6%) in the ionisation energy and +0.12 eV (+2.4%) in the gap."], "doubts": ["Some of these results are doubtful; see the notes after them."], "thickness_at_the_crystal's_density_nm": 0.53, "r²SCAN+rVV10_phase": "Of the 14 bonds that its middle has as cut, it has broken 0, and it has made 0 new. As vectors they lie 0.11 Å from the crystal's. The coordination there is 6.6. So it keeps its phase. It is only metastable, as another film that was found lies 0.70 eV a cell (175 meV per cation) lower in r²SCAN+rVV10, at the same lattice. Of the 14 bonds that that one's middle has as cut, it has broken 2, and it has made 0 new. As vectors they lie 0.54 Å from the crystal's. The coordination there is 6.9. So it has left its phase, as it was cut.", "energies": {"about": "The film's energy over that of its crystal and the gases, for the area of its two faces, so it's their mean. The cell takes up 8 HF and gives off 4 H2O, as free molecules at 0 K.", "surface_energy_J_per_m2": {"r²SCAN+rVV10": -1.113, "r²SCAN": -1.239, "PBEsol": -1.035, "LDA": -1.16, "one-shot HSE06": -1.1, "HSE06": -1.106}, "the_compound's_usual_phase": "monoclinic (P2₁/c)", "the_film's_energy_over_that_phase's_crystal_and_the_gases_meV_per_cation": {"r²SCAN+rVV10": -859.1, "r²SCAN": -944.9, "PBEsol": -778.9, "LDA": -891.9, "one-shot HSE06": -821.0, "HSE06": -825.9}, "its_own_crystal's_part_of_that_meV_per_cation": {"r²SCAN+rVV10": 34.8, "r²SCAN": 50.0, "PBEsol": 52.3, "LDA": 40.1, "one-shot HSE06": 62.4, "HSE06": 62.7}, "coverage": "7.77 × (O replaced by 2 F) per nm²", "energy_of_the_change_from_the_bare_film_eV": {"for": "each (O replaced by 2 F)", "r²SCAN+rVV10": -2.146, "r²SCAN": -2.061, "PBEsol": -1.859, "LDA": -2.176, "one-shot HSE06": -1.849, "HSE06": -1.855, "methods_agree_on_the_sign": "yes"}}, "r²SCAN+rVV10_stress": {"about": "The film's stress beyond its crystal's, as the mean of its two faces. It's positive where a face would shrink, and x is along the cell's first axis.", "surface_stress_N_per_m": {"xx": 0.46, "yy": -0.36, "xy": 0.59}}, "r²SCAN+rVV10_polarisation": {"cations'_mean_shift_against_the_anions_along_x_y_and_the_normal_A": {"in_the_crystal": [0.0, -0.289, 0.0], "in_the_film's_middle": [-0.007, -0.3, 0.0]}, "about_that_shift": "The film's is only rough, and can be about 0.1 Å off. It's taken from the anions that are bonded to its middle cations, so it weighs them unevenly and takes in the next layers too."}, "levels_eV": {"the_top's_vacuum_over_the_bottom's": {"r²SCAN+rVV10": 0.0, "r²SCAN": 0.0, "PBEsol": 0.0, "LDA": 0.0, "HSE06": 0.0}, "about_the_edges": "Against the vacuum beside each face. The film's own edges are its last filled and first empty levels, wherever in the film they lie. The crystal's edges are those of the bulk, placed by the mean potential at the middle layers' cations, so they leave out surface states and confinement.", "the_film's_own_edges": {"r²SCAN+rVV10": {"top": {"ionisation_energy": 9.7, "electron_affinity": 4.75}, "bottom": {"ionisation_energy": 9.69, "electron_affinity": 4.75}, "gap": 4.95}, "one-shot HSE06": {"top": {"ionisation_energy": 10.49, "electron_affinity": 4.26}, "bottom": {"ionisation_energy": 10.48, "electron_affinity": 4.26}, "gap": 6.23}, "HSE06": {"top": {"ionisation_energy": 10.6, "electron_affinity": 4.46}, "bottom": {"ionisation_energy": 10.6, "electron_affinity": 4.46}, "gap": 6.14}}, "the_crystal's_edges": {"r²SCAN+rVV10": {"top": {"ionisation_energy": 9.62, "electron_affinity": 5.24}, "bottom": {"ionisation_energy": 9.62, "electron_affinity": 5.24}, "gap": 4.38}, "one-shot HSE06": {"top": {"ionisation_energy": 10.37, "electron_affinity": 4.76}, "bottom": {"ionisation_energy": 10.36, "electron_affinity": 4.75}, "gap": 5.61}, "HSE06": {"top": {"ionisation_energy": 10.5, "electron_affinity": 5.0}, "bottom": {"ionisation_energy": 10.5, "electron_affinity": 4.99}, "gap": 5.51}}}, "r²SCAN+rVV10_structure": {"about": "Coordinations are Hoppe's effective ones, with their weighted bond lengths. An anion's charge is Bader's, with its hydrogens'. A face's anions are those down to 1.2 Å under its outer layer of cations.", "space_group_within_0.05_A": "Pc", "its_cut_leaves_two_like_faces": true, "the_crystal": {"coordination": 6.8, "bond_A": 2.148, "bader_charge_e": 2.68, "anions": ["4 O on 3 cations at 2.12 Å, -1.33 e", "4 O on 4 cations at 2.19 Å, -1.35 e"]}, "layers_of_cations_from_the_top": {"coordination": [6.6, 6.6], "bond_A": [2.101, 2.101], "bader_charge_e": [2.77, 2.77]}, "spacings_between_them_A": [2.682], "their_changes_from_the_crystal's_percent": [1.7], "each_face's_anions_and_any_foreign_ones_inside": {"top": ["1 F on 1 cation at 1.90 Å, -0.66 e", "3 F on 2 cations at 2.11 Å, -0.74 e", "1 O on 3 cations at 2.12 Å, -1.33 e"], "bottom": ["1 F on 1 cation at 1.90 Å, -0.66 e", "3 F on 2 cations at 2.11 Å, -0.74 e", "1 O on 3 cations at 2.12 Å, -1.33 e"]}, "cell_A": [[5.062, 0.0, 0.0], [0.0, 5.085, 0.0], [0.0, 0.0, 20.4]], "fractional_positions": {"F": "0.0849 0.1747 0.6576; 0.5360 0.9833 0.6218; 0.5868 0.4822 0.6191; 0.0891 0.6306 0.5923; 0.0892 0.1307 0.4077; 0.5872 0.9816 0.3810; 0.5354 0.4826 0.3782; 0.0848 0.6749 0.3424", "Zr": "0.2718 0.2474 0.5792; 0.7285 0.7545 0.5523; 0.7285 0.2544 0.4477; 0.2718 0.7473 0.4208", "O": "0.9337 0.1189 0.5313; 0.4591 0.5019 0.5008; 0.4590 0.0019 0.4992; 0.9337 0.6189 0.4687"}}, "notes_on_the_results": {"doubts": ["Any faces with which it leaves its phase are passed over, so its faces needn't be those that it has at other thicknesses.", "Its polar shift is only rough, and can be off by up to 40% of the crystal's. It's taken from its middle cations' bonded anions alone, as the film is too thin or too rearranged for their whole cages.", "No barrier towards the lower film was calculated, so this one may only rest on a shoulder on the way there.", "The bare film leaves this phase, so the energy of the change from it includes that, and is only rough. "]}, "run_times": ["a crystal's r²SCAN+rVV10 relaxation in VASP, with steps from PET-MAD, 10 runs (12 to 24 atoms): 274 to 1,537 s each on 16 vCPUs (AMD EPYC, Intel Xeon).", "a search of the faces with the learned potential PET-MAD, 5 runs (12 to 16 atoms): 55 to 146 s each on 16 vCPUs (AMD EPYC, Intel Xeon).", "a film's r²SCAN+rVV10 relaxation in VASP, with steps from PET-MAD, 6 runs (12 to 16 atoms): 137 to 729 s each on 8 vCPUs (AMD EPYC, Intel Xeon).", "relaxations with the learned potential PET-MAD, 4 runs (12 to 16 atoms): 23 to 41 s each on 8 vCPUs (AMD EPYC, Intel Xeon).", "a film's single points in VASP, in r²SCAN+rVV10, r²SCAN, PBEsol and the LDA, with Bader's charges by critic2, 2 runs (12 to 16 atoms): 226 to 271 s each on 8 vCPUs (AMD EPYC).", "a film's one-shot HSE06 single point in VASP, after one in r²SCAN+rVV10, 2 runs (12 to 16 atoms): 106 to 121 s each on 16 vCPUs (AMD EPYC).", "a film's HSE06 single point in VASP, after one in r²SCAN+rVV10, 2 runs (12 to 16 atoms): 326 to 423 s each on 16 vCPUs (AMD EPYC, Intel Xeon).", "a crystal's single points in VASP, in r²SCAN+rVV10, r²SCAN, PBEsol and the LDA, with Bader's charges by critic2 (12 atoms): 202 s on 8 vCPUs (AMD EPYC).", "a crystal's one-shot HSE06 single point in VASP, after one in r²SCAN+rVV10, 3 runs (12 atoms): 118 to 197 s each on 8 vCPUs (AMD EPYC).", "a crystal's HSE06 single point in VASP, after one in r²SCAN+rVV10 (12 atoms): 620 s on 16 vCPUs (AMD EPYC).", "a crystal's single points in VASP, in r²SCAN+rVV10, r²SCAN, PBEsol and the LDA, with Bader's charges by critic2, 2 runs (12 atoms): 179 to 240 s each on 16 vCPUs (AMD EPYC).", "a crystal's HSE06 single point in VASP, after one in r²SCAN+rVV10, 2 runs (12 atoms): 1,148 to 1,197 s each on 32 vCPUs (AMD EPYC).", "a molecule's r²SCAN+rVV10 relaxation in VASP, and its single points in the other functionals, 2 runs (2 to 3 atoms): 457 to 496 s each on 16 vCPUs (AMD EPYC).", "a crystal's r²SCAN+rVV10 relaxation in VASP, with steps from PET-MAD, 2 runs (12 atoms): 330 to 446 s each on 8 vCPUs (Intel Xeon)."]}